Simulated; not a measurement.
{"formula": "Rh2PtAl", "space_group": "Cmmm", "property": "optical response and colour of a metal", "method": {"name": "r²SCAN", "program": "dft", "known_error": "In our tests on 21 metals, its reflectance near 633 nm missed the measured one by 4 percentage points in the median, but by 19 to 28 in copper, TiN and AuAl₂, and in an earlier test by 38 in VN."}, "notes": ["The spectrum is that of independent particles, without local fields or spin–orbit coupling. The free electrons' damping isn't calculated, but taken as 0.1 eV. The transitions between bands are smeared by 0.1 eV, and their lifetimes, which would smooth peaks and dips, are left out.", "A reflectance is a flat surface's at normal incidence, and the colour is that of its mirror reflection in daylight. They and ε are means over polarisations. The film is free-standing and has that mean ε, and the sunlight is AM1.5G. The sphere is far smaller than the wavelength, and a value for a range is a mean over photon energy.", "The lowest plasmon is taken as the first energy at which ε₁ rises through zero with an ε₂ under 2, or under 5 if that zero is sharp."], "structure": {"cell": {"a": 5.521, "b": 7.297, "c": 2.787}, "sites": [["Rh", "4e", 0.25, 0.25, 0], ["Pt", "2c", 0.5, 0, 0.5], ["Al", "2d", 0, 0, 0.5]], "relaxed_in": "r²SCAN", "starting_structure": "a calculated one from the Alexandria database"}, "values": {"unscreened_plasma_energy_of_free_electrons_eV": 6.86, "least_unscreened_plasma_energy_over_polarisations_eV": 6.04, "polarisation_of_plasmon_and_onset": "along c", "lowest_plasmon_eV": null, "interband_onset_eV": null, "reflectance_percent": {"450 nm": 58, "550 nm": 66, "633 nm": 69, "650 nm": 70}, "permittivity_at_633_nm": {"ε1": -12, "ε2": 20}, "interband_ε2": {"0.5 eV": 70, "0.75 eV": 56, "1 eV": 44, "1.25 eV": 32, "1.5 eV": 26, "2 eV": 19, "3 eV": 12, "5 eV": 5.5}, "plasmonic_quality_−ε1/ε2_at_633_nm": 0.63, "colour_CIELAB": {"L*": 85, "a*": 0, "b*": 7, "C*": 7}, "sunlight_absorbed_by_an_opaque_piece_percent": 29, "daylight_through_a_10_nm_film_percent": 22, "width_of_hyperbolic_range_eV": 0.0, "absorption_of_a_small_sphere_in_water_um2_per_um3": {"400 to 700 nm": 16, "700 to 1350 nm": 3.3}, "mean_interband_ε2_from_800_to_2500_nm": 44}, "ground_state": {"method": "r²SCAN", "program": "dft", "energy_above_hull_meV_per_atom": 74, "magnetic_order": "none"}, "notes_on_the_results": {"notes": ["The free electrons' plasma energy is 6.86 eV (6.0 along a, 6.7 along b and 7.7 along c). The plasmon is given for light polarised along c, where the crystal conducts best. That polarisation's ε₁ first rises through zero at 5.78 eV, but with an ε₂ of 4.4 that is too damped to count as a plasmon. With such a loss a zero counts only if its width is under a fifth of its energy, and this one's width is 4.93 eV. That polarisation has no plasmon up to 24 eV.", "For light polarised along c, the ε₂ of the transitions between bands is already over 1 at 0.3 eV, the lowest energy that is looked at, so no onset is given.", "At 633 nm, by axis, ε is −5.2 + 25i along a, −11 + 20i along b and −21 + 14i along c. Depending on the polarisation, it reflects 61% along a, 66% along b and 80% along c, a contrast of 18 points by the unrounded values.", "The absorption of a small sphere of it in water has no strong, clear peak between 0.5 and 5 eV, but rises to 89 μm² per μm³ by 5 eV. The sphere's plasmon needs ε₁ near −3.5 and a small ε₂.", "From 5.79 eV to 8 eV, the highest that is looked at, ε₁ is negative for one polarisation and positive for another. But to count as hyperbolic it has to be larger in size than ε₂ in both, and no such range is 0.05 eV wide. Within that stretch it comes nearest at 7.69 eV, where ε is −1.1 + 4.9i along a, −0.41 + 5.0i along b and 1.2 + 5.4i along c."]}, "run_times": {"this_property": ["r²SCAN single point with independent-particle optics (4 atoms, 1,024 k-points, 64 bands, k·p interpolation between the k-points): 2.0 min on 4 vCPUs (Intel Xeon)."]}}